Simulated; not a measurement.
{"formula": "NiPdIn4", "space_group": "I4/mcm", "property": "Bader charges", "method": {"name": "r²SCAN, with Bader's analysis of the density", "program": "our DFT code", "known_error": "In our tests on over 100 crystals, our DFT code's and VASP's mean charges of an element differed by 0.01 e in the median, and by about 0.3 e at most, in perchlorates, where our DFT code's match a calculation with all the electrons."}, "notes": ["A Bader charge is not an oxidation state: in a salt it's usually smaller, and in an alloy it also counts how the atoms share the space.", "Our own script averages the atoms' charges, and gives any maximum of the density on a bond between two like atoms of a non-metal or metalloid to those atoms.", "Electrons between the atoms, as in an electride, count as an atom's unless the density has a maximum there."], "values": {"mean_charges_e": {"Ni": -0.44, "Pd": -0.71, "In": 0.29}, "mean_basin_volumes_Å3": {"Ni": 14.5, "Pd": 19.9, "In": 20.9}}, "structure": {"cell": {"a": 6.378, "c": 11.6}, "sites": [["Ni", "4a", 0, 0, 0.25], ["Pd", "4c", 0, 0, 0], ["In", "16l", 0.1771, 0.6771, 0.1327]], "relaxed_in": "r²SCAN", "starting_structure": "a calculated one from the Alexandria database"}, "ground_state": {"method": "r²SCAN", "program": "our DFT code", "energy_above_hull_meV_per_atom": 72, "magnetic_order": "none"}, "run_times": {"this_property": ["Our DFT code, r²SCAN single point with Bader charges (12 atoms, 432 k-points): 44 s on 4 vCPUs (Intel Xeon)."]}}